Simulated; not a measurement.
{"formula": "SrMgPdZn2", "space_group": "Imm2", "property": "optical response and colour of a metal", "method": {"name": "r²SCAN", "program": "dft", "known_error": "In our tests on 21 metals, its reflectance near 633 nm missed the measured one by 4 percentage points in the median, but by 19 to 28 in copper, TiN and AuAl₂, and in an earlier test by 38 in VN."}, "notes": ["The spectrum is that of independent particles, without local fields or spin–orbit coupling. The free electrons' damping isn't calculated, but taken as 0.1 eV. The transitions between bands are smeared by 0.1 eV, and their lifetimes, which would smooth peaks and dips, are left out.", "A reflectance is a flat surface's at normal incidence, and the colour is that of its mirror reflection in daylight. They and ε are means over polarisations. The film is free-standing and has that mean ε, and the sunlight is AM1.5G. The sphere is far smaller than the wavelength, and a value for a range is a mean over photon energy.", "The lowest plasmon is taken as the first energy at which ε₁ rises through zero with an ε₂ under 2, or under 5 if that zero is sharp. The strongest peak of energy loss can lie far higher. Over 8 eV ε₁ often grazes zero, so the plasmon can be many eV wide, and another zero could have counted. Its energy hasn't been tested against measurement."], "structure": {"cell": {"a": 4.236, "b": 4.312, "c": 11.665}, "sites": [["Sr", "2a", 0, 0, 0], ["Mg", "2b", 0, 0.5, 0.2423], ["Pd", "2a", 0, 0, 0.6074], ["Zn", "2a", 0, 0, 0.3874], ["Zn", "2b", 0, 0.5, 0.7419]], "relaxed_in": "r²SCAN", "starting_structure": "a calculated one from the Alexandria database"}, "values": {"unscreened_plasma_energy_of_free_electrons_eV": 5.38, "least_unscreened_plasma_energy_over_polarisations_eV": 4.88, "polarisation_of_plasmon_and_onset": "along b", "lowest_plasmon_eV": 10.32, "interband_onset_eV": null, "reflectance_percent": {"450 nm": 65, "550 nm": 77, "633 nm": 78, "650 nm": 79}, "permittivity_at_633_nm": {"ε1": -16, "ε2": 10}, "interband_ε2": {"0.5 eV": 94, "0.75 eV": 66, "1 eV": 43, "1.25 eV": 28, "1.5 eV": 22, "2 eV": 9.6, "3 eV": 5.0, "5 eV": 2.8}, "plasmonic_quality_−ε1/ε2_at_633_nm": 1.6, "colour_CIELAB": {"L*": 90, "a*": -2, "b*": 8, "C*": 9}, "sunlight_absorbed_by_an_opaque_piece_percent": 24, "daylight_through_a_10_nm_film_percent": 37, "width_of_hyperbolic_range_eV": 0.0, "absorption_of_a_small_sphere_in_water_um2_per_um3": {"400 to 700 nm": 28, "700 to 1350 nm": 3.1}, "mean_interband_ε2_from_800_to_2500_nm": 47}, "ground_state": {"method": "r²SCAN", "program": "dft", "energy_above_hull_meV_per_atom": 40, "magnetic_order": "none"}, "notes_on_the_results": {"notes": ["The free electrons' plasma energy is 5.38 eV (5.5 along a, 5.7 along b and 4.9 along c). The plasmon is given for light polarised along b, where the crystal conducts best. With the transitions between bands, the lowest plasmon lies at 10.32 eV, where that polarisation's ε₁ rises through zero and ε₂, with the free electrons' part, is 1.1. By axis, the lowest plasmons are: 6.77 eV along a, none under 8 eV along b and none under 8 eV along c.", "Up to 8 eV, the mean ε₂ of the transitions between bands has a local peak of 96 at 0.5 eV. For light polarised along b, the ε₂ of the transitions between bands is already over 1 at 0.3 eV, the lowest energy that is looked at, so no onset is given. A clear window, in which it stays under 1 just above the plasmon, is looked for only where the plasmon lies under 5 eV.", "At 633 nm, by axis, ε is −15 + 11i along a, −15 + 13i along b and −19 + 7.8i along c. Depending on the polarisation, it reflects 75% along a, 75% along b and 85% along c, a contrast of 10 points.", "The absorption of a small sphere of it in water has no strong, clear peak between 0.5 and 5 eV, but rises to 153 μm² per μm³ by 5 eV. The sphere's plasmon needs ε₁ near −3.5 and a small ε₂.", "From 6.77 eV to 6.96 eV, ε₁ is negative for one polarisation and positive for another, and that is the widest of several such stretches. But to count as hyperbolic it has to be larger in size than ε₂ in both, and no such range is 0.05 eV wide. Within that stretch it comes nearest at 6.88 eV, where ε is 0.12 + 2.1i along a, −0.27 + 2.3i along b and −1.0 + 1.7i along c."]}, "run_times": {"this_property": ["r²SCAN single point with independent-particle optics (5 atoms, 576 k-points, 74 bands, k·p interpolation between the k-points): 61 s on 4 vCPUs (AMD EPYC)."]}}